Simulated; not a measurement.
{"conductor": "Co (hcp)", "space_group": "P6_3/mmc (194)", "shape": "a free-standing (11-20) film", "atoms_in_the_bare_cut's_repeat": "Co30", "nominal_thickness_nm_at_PBEsol's_lattice": 1.84, "series": ["The (11-20) films of Co (hcp)", "Conductors' bare films of about 1.8 nm in thickness"], "about": "The ballistic conductance counts the channels that are open along the current, with the atoms at rest. It's the most that this perfect periodic structure could pass, with ideal contacts, and isn't a resistivity: a real line conducts far less once it's longer than a mean free path, and roughness can scatter its surface's states most.", "method": "Plane-wave PAW DFT in VASP, in PBEsol, r²SCAN and RPBE, at 450 eV, with the datasets Co, about 15 Å of vacuum and no dipole correction. The structure is PBEsol's, and in r²SCAN and RPBE it's scaled evenly to that method's own bulk volume, without being relaxed again. The self-consistent run, which gives the work function, has a Gaussian smearing of 0.06 eV, and k-points that span 60 Å or more. In its fixed potential we took the bands and their slopes at 132 k-points in PBEsol. Our own script then continued each level linearly across its cell of that mesh, found the chemical potential at 300 K, and averaged the number of open channels over the electrons' energies. The bulk's values are calculated likewise, along the same direction. The nominal thickness is that of a layer that holds the conductor's atoms at the bulk's mean volume for an atom. The excess energy is at 0 K, over as much of the bulk crystal as its atoms make. 1 fΩ m² is 10⁻¹⁵ Ω m², and one quantum is 77.5 µS.", "structure_found_by": "It's a flat cut through the crystal. It keeps PBEsol's bulk lattice along its plane, in the shortest repeat. PBEsol relaxed all its atoms, both as cut and from a shaken start with no symmetry. The shaken one ended no lower, to within 9 meV, so PBEsol then relaxed the other. Longer repeats and other packings weren't searched, so it needn't be the lowest form, and a real film might reconstruct or break up. PBEsol's relaxation has 0.1 eV of smearing, and k-points that span 40 Å or more. With those it also tried a start with parallel moments and one with mixed signs. As in the bulk, it was relaxed with moments, and the lowest state was kept. The other methods start from its moments. Each method's final run also started from larger moments, whose state is taken, with no further relaxation, if it's over 3 meV lower. Another magnetic order may be lower still.", "tests": "Our sums gave free electrons' exact conductance within 1% in one, two and three dimensions, but they can miscount at a node or a small gap, usually upwards, unless the mesh there is very fine. Several metals' bulk conductances are within about 1% of those that a second code, our DFT code, gave by another method, and CoSi's and CuAl2's within 3%. A finer mesh moved most tested bulks' by at most about 1%. In seven films, of Cu, Ru, Mo, NiAl, MoP, CoSi and NbAs, a cutoff of 600 eV, 5 Å more vacuum, denser k-points or a finer mesh for the bands moved r²SCAN's conductance by at most 1.1%, its excess energy by 0.4% and its work function by 0.03 eV (0.7%). ", "lab_check": "The conductance hasn't been checked against measurements. The work functions missed our check, on 24 clean faces of ten elements, in films of 1.5 nm or more, against Derry, Kern and Worth's recommended values (as arXiv:1902.07811 quotes them). On average r²SCAN's were 0.28 eV (5.9%) off, PBEsol's 0.20 eV (4.2%) and RPBE's 0.41 eV (8.7%), mostly too low, where our mark was 5%. Their changes between faces were 38 to 43% off, against a mark of 35%, though about 89% had the right sign.", "doubts": ["Some of these results are doubtful; see the notes after them."], "results": {"PBEsol": {"ballistic_conductance_along": {"[0001]": {"in_quanta_of_2e2_over_h_per_nm_of_width": 24.9, "per_area_of_the_cross_section_per_fOhm_m2": 1.05, "the_bulk's_per_fOhm_m2": 1.39, "over_the_bulk's": 0.756, "quanta_with_the_chemical_potential_shifted_by_eV": {"-0.2": 24.6, "-0.1": 24.6, "+0.1": 27.4, "+0.2": 27.9}, "percent_in_the_up_spin": 38, "conductivity_over_the_bulk's_if_all_states_had_one_lifetime": 0.732}, "[1-100]": {"in_quanta_of_2e2_over_h_per_nm_of_width": 18.7, "per_area_of_the_cross_section_per_fOhm_m2": 0.787, "the_bulk's_per_fOhm_m2": 1.09, "over_the_bulk's": 0.724, "quanta_with_the_chemical_potential_shifted_by_eV": {"-0.2": 19.4, "-0.1": 19.0, "+0.1": 18.8, "+0.2": 19.3}, "percent_in_the_up_spin": 56, "conductivity_over_the_bulk's_if_all_states_had_one_lifetime": 0.757}}, "density_of_states_at_the_chemical_potential_per_eV_and_atom_of_the_conductor": 0.798, "the_bulk's_density_of_states": 0.832, "work_function_eV": 4.52, "excess_energy_eV_per_atom": 0.206, "excess_energy_per_nominal_surface_J_m2": 2.93, "moments_in_the_atoms'_spheres_muB": {"least": 1.57, "most": 1.87, "sum": 48.7}}, "r²SCAN": {"lengths_scaled_by": 1.0093, "ballistic_conductance_along": {"[0001]": {"in_quanta_of_2e2_over_h_per_nm_of_width": 24.8, "per_area_of_the_cross_section_per_fOhm_m2": 1.03, "the_bulk's_per_fOhm_m2": 1.37, "over_the_bulk's": 0.757, "quanta_with_the_chemical_potential_shifted_by_eV": {"-0.2": 24.7, "-0.1": 24.3, "+0.1": 26.2, "+0.2": 27.9}, "percent_in_the_up_spin": 45, "conductivity_over_the_bulk's_if_all_states_had_one_lifetime": 0.774}, "[1-100]": {"in_quanta_of_2e2_over_h_per_nm_of_width": 21.1, "per_area_of_the_cross_section_per_fOhm_m2": 0.881, "the_bulk's_per_fOhm_m2": 1.03, "over_the_bulk's": 0.856, "quanta_with_the_chemical_potential_shifted_by_eV": {"-0.2": 19.9, "-0.1": 20.5, "+0.1": 20.2, "+0.2": 21.3}, "percent_in_the_up_spin": 54, "conductivity_over_the_bulk's_if_all_states_had_one_lifetime": 0.813}}, "density_of_states_at_the_chemical_potential_per_eV_and_atom_of_the_conductor": 0.797, "the_bulk's_density_of_states": 0.786, "work_function_eV": 4.5, "excess_energy_eV_per_atom": 0.174, "excess_energy_per_nominal_surface_J_m2": 2.44, "moments_in_the_atoms'_spheres_muB": {"least": 1.79, "most": 2.03, "sum": 54.96}}, "RPBE": {"lengths_scaled_by": 1.0247, "ballistic_conductance_along": {"[0001]": {"in_quanta_of_2e2_over_h_per_nm_of_width": 25.2, "per_area_of_the_cross_section_per_fOhm_m2": 1.04, "the_bulk's_per_fOhm_m2": 1.34, "over_the_bulk's": 0.775, "quanta_with_the_chemical_potential_shifted_by_eV": {"-0.2": 24.6, "-0.1": 24.8, "+0.1": 27.2, "+0.2": 28.1}, "percent_in_the_up_spin": 40, "conductivity_over_the_bulk's_if_all_states_had_one_lifetime": 0.786}, "[1-100]": {"in_quanta_of_2e2_over_h_per_nm_of_width": 18.2, "per_area_of_the_cross_section_per_fOhm_m2": 0.749, "the_bulk's_per_fOhm_m2": 1.04, "over_the_bulk's": 0.723, "quanta_with_the_chemical_potential_shifted_by_eV": {"-0.2": 19.7, "-0.1": 18.9, "+0.1": 19.0, "+0.2": 19.2}, "percent_in_the_up_spin": 56, "conductivity_over_the_bulk's_if_all_states_had_one_lifetime": 0.737}}, "density_of_states_at_the_chemical_potential_per_eV_and_atom_of_the_conductor": 0.866, "the_bulk's_density_of_states": 0.903, "work_function_eV": 4.2, "excess_energy_eV_per_atom": 0.16, "excess_energy_per_nominal_surface_J_m2": 2.18, "moments_in_the_atoms'_spheres_muB": {"least": 1.64, "most": 1.91, "sum": 50.78}}}, "agreement_on_the_conductance_per_area": {"[0001]": {"range_across_methods_as_percent_of_their_mean": 1, "it_is": "below the bulk's in every method"}, "[1-100]": {"range_across_methods_as_percent_of_their_mean": 16, "it_is": "below the bulk's in every method"}}, "inside_the_film": {"about": "In PBEsol. The shares of the conductance along [0001] weigh each state by its projections on the atoms' spheres, which favour d orbitals.", "layers": 15, "spacings_of_the_top_layers_in_the_bulk_and_here_A": [[1.227, 1.097], [1.227, 1.27], [1.227, 1.227]], "percent_of_the_conductance_by_layer_from_the_top": [["Co2", 5.8], ["Co2", 5.9], ["Co2", 6.8], ["Co2", 6.7], ["Co2", 6.8], ["Co2", 7.3], ["Co2", 7.2], ["Co2", 7.3], ["Co2", 7.2], ["Co2", 7.3], ["Co2", 6.7], ["Co2", 6.7], ["Co2", 6.8], ["Co2", 5.9], ["Co2", 5.8]]}, "structure_in_PBEsol": {"repeat_A": [[3.9624, 0.0, 0.0], [0.0, 4.2505, 0.0]], "currents'_directions": {"[0001]": [1.0, 0.0, 0.0], "[1-100]": [0.0, 1.0, 0.0]}, "atoms_A": [["Co", 2.972, 0.676, 7.591], ["Co", 0.991, -0.676, 7.591], ["Co", 2.972, 2.831, 8.688], ["Co", 0.991, 1.419, 8.688], ["Co", 2.972, 0.711, 9.957], ["Co", 0.991, -0.711, 9.957], ["Co", 2.972, 2.834, 11.184], ["Co", 0.991, 1.417, 11.184], ["Co", 2.972, 0.713, 12.417], ["Co", 0.991, -0.713, 12.417], ["Co", 2.972, 2.834, 13.643], ["Co", 0.991, 1.417, 13.643], ["Co", 2.972, 0.709, 14.87], ["Co", 0.991, -0.709, 14.87], ["Co", 2.972, 2.836, 16.1], ["Co", 0.991, 1.415, 16.1], ["Co", 2.972, 0.709, 17.33], ["Co", 0.991, -0.709, 17.33], ["Co", 2.972, 2.834, 18.557], ["Co", 0.991, 1.417, 18.557], ["Co", 2.972, 0.713, 19.783], ["Co", 0.991, -0.713, 19.783], ["Co", 2.972, 2.834, 21.016], ["Co", 0.991, 1.417, 21.016], ["Co", 2.972, 0.711, 22.243], ["Co", 0.991, -0.711, 22.243], ["Co", 2.972, 2.831, 23.512], ["Co", 0.991, 1.419, 23.512], ["Co", 2.972, 0.676, 24.609], ["Co", 0.991, -0.676, 24.609]], "their_moments_muB": [1.87, 1.87, 1.59, 1.59, 1.61, 1.61, 1.58, 1.58, 1.56, 1.56, 1.58, 1.58, 1.56, 1.56, 1.59, 1.59, 1.56, 1.56, 1.58, 1.58, 1.56, 1.56, 1.58, 1.58, 1.61, 1.61, 1.59, 1.59, 1.87, 1.87]}, "notes_on_the_results": {"doubts": ["A start with moments didn't settle or gave no result, so a lower magnetic state may be missed."]}, "run_times": ["PBEsol relaxation of a bulk crystal, in VASP, 2 runs (2 atoms): 19 to 57 s each on 16 vCPUs (AMD EPYC).", "PBEsol bands of a bulk crystal, in VASP (2 atoms): 169 s on 16 vCPUs (AMD EPYC).", "r²SCAN relaxation of a bulk crystal, in VASP, 2 runs (2 atoms): 47 to 175 s each on 16 vCPUs (AMD EPYC).", "r²SCAN bands of a bulk crystal, in VASP (2 atoms): 511 s on 16 vCPUs (AMD EPYC).", "RPBE relaxation of a bulk crystal, in VASP, 2 runs (2 atoms): 31 to 58 s each on 16 vCPUs (AMD EPYC).", "RPBE bands of a bulk crystal, in VASP (2 atoms): 154 s on 16 vCPUs (AMD EPYC).", "PBEsol relaxation of a film, in VASP, 3 runs (30 atoms): 1,170 to 4,937 s each on 32 vCPUs (AMD EPYC, Intel Xeon).", "PBEsol single point of a film, in VASP, 2 runs (30 atoms): 979 to 2,497 s each on 32 vCPUs (AMD EPYC).", "single point or bands in VASP, with no result, 2 runs: 22,241 to 24,772 s each on 32 vCPUs (AMD EPYC).", "PBEsol bands of a film, in VASP (30 atoms): 4,568 s on 32 vCPUs (AMD EPYC).", "PBEsol single point of a bulk crystal, in VASP (2 atoms): 361 s on 16 vCPUs (AMD EPYC).", "r²SCAN bands of a film, in VASP (30 atoms): 8,327 s on 32 vCPUs (AMD EPYC).", "r²SCAN single point of a film, in VASP (30 atoms): 11,481 s on 32 vCPUs (Intel Xeon).", "r²SCAN single point of a bulk crystal, in VASP (2 atoms): 728 s on 16 vCPUs (AMD EPYC).", "RPBE bands of a film, in VASP (30 atoms): 6,042 s on 32 vCPUs (AMD EPYC).", "RPBE single point of a film, in VASP (30 atoms): 2,698 s on 32 vCPUs (AMD EPYC).", "RPBE single point of a bulk crystal, in VASP (2 atoms): 201 s on 16 vCPUs (Intel Xeon)."]}